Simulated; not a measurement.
{"material": "HfSi", "structure_type": "FeB type", "space_group": "Pnma (62)", "method": "Plane-wave PAW DFT, on a perfect, fully ordered crystal. r²SCAN, PBEsol and RPBE each relaxed it at 0 K within its space group, and searched its primitive cell for a lower electronic or magnetic state. Each keeps its own lattice. The main method is r²SCAN, whose lattice and moments any further method takes, with no such search. Spin–orbit coupling is left out unless it's named. Each film or square line is a flawless single crystal at 295 K, with the bulk's bands, and with walls that are assumed to scatter every electron diffusely. Grain boundaries, liners, surface states and confinement are left out, so the narrowest widths only show that model's limit. It's solved in the relaxation-time approximation, in which each state takes the transport time of the nearest patch of the Fermi surface in the bulk's full Boltzmann solution for scattering by phonons. A mean is over 192 evenly spread orientations, as for long grains in series.", "lab_check": "This model passed its lab check on elemental metals' films. With diffuse faces the main method differed from 16 measured rises in resistivity of thin single-crystal films, of 6 elemental metals and nearly all from one laboratory, by 39% on average (12 too low), where our limit for passing is 50%, and gave about half of the one magnet's. It differed from 12 less certain values by a factor of 1.5 on average. An earlier study of this model missed a stricter limit on more films. Lines are unchecked. No compound has a firm check.", "conventional_cell_by_method": {"r²SCAN": {"a_A": 6.8676, "b_A": 3.7711, "c_A": 5.2262}, "PBEsol": {"a_A": 6.8264, "b_A": 3.7564, "c_A": 5.2028}, "RPBE": {"a_A": 6.946, "b_A": 3.8166, "c_A": 5.2799}}, "primitive_cell_in_r²SCAN": {"vectors_A": [[6.8676, 0.0, 0.0], [0.0, 3.7711, 0.0], [0.0, 0.0, 5.2262]], "fractional_sites": [["Hf", 0.6755, 0.25, 0.3742], ["Hf", 0.3245, 0.75, 0.6258], ["Hf", 0.8245, 0.75, 0.8742], ["Hf", 0.1755, 0.25, 0.1258], ["Si", 0.543, 0.25, 0.8608], ["Si", 0.457, 0.75, 0.1392], ["Si", 0.957, 0.75, 0.3608], ["Si", 0.043, 0.25, 0.6392]]}, "largest_difference_from_a_fuller_solution_on_the_Cartesian_axes_at_5_to_20_nm_percent": {"r²SCAN": 0.6, "PBEsol": 0.5, "RPBE": 0.7, "r²SCAN with spin–orbit coupling": 0.5}, "widths_nm": [2, 3, 4, 5, 7, 10, 15, 20, 30, 50], "mean_resistivity_uohm_cm": {"r²SCAN": {"bulk": 17.8, "film": [79.8, 61.8, 52.2, 46.1, 38.7, 32.8, 27.9, 25.4, 22.8, 20.7], "line": [168.0, 119.0, 94.3, 79.2, 61.8, 48.6, 38.2, 32.9, 27.6, 23.5]}, "PBEsol": {"bulk": 17.4, "film": [77.3, 59.9, 50.6, 44.7, 37.6, 31.9, 27.2, 24.7, 22.2, 20.1], "line": [162.0, 115.0, 91.1, 76.6, 59.8, 47.1, 37.0, 32.0, 26.9, 22.9]}, "RPBE": {"bulk": 20.3, "film": [84.0, 65.4, 55.5, 49.2, 41.6, 35.5, 30.5, 27.9, 25.3, 23.2], "line": [172.0, 123.0, 97.5, 82.3, 64.7, 51.3, 40.8, 35.5, 30.2, 26.0]}, "r²SCAN with spin–orbit coupling": {"bulk": 24.6, "film": [106.0, 82.3, 69.6, 61.6, 51.9, 44.2, 37.8, 34.5, 31.1, 28.3], "line": [220.0, 156.0, 124.0, 104.0, 81.8, 64.6, 51.1, 44.2, 37.4, 32.0]}}, "least_and_most_of_the_orientations_tried_in_r²SCAN_uohm_cm": {"film": {"5 nm": [36.5, 52.0], "10 nm": [27.9, 36.2], "20 nm": [22.7, 27.3]}, "line": {"5 nm": [67.7, 87.0], "10 nm": [43.1, 52.6], "20 nm": [30.1, 35.0]}}, "by_top_face_in_r²SCAN_uohm_cm": {"(001), with the current along [010]": {"film": {"5 nm": 36.5, "10 nm": 27.9, "20 nm": 22.7}, "line": {"5 nm": 70.4, "10 nm": 44.1, "20 nm": 30.4}}, "(001), with the current at right angles to [010]": {"film": {"5 nm": 42.1, "10 nm": 31.4, "20 nm": 25.1}, "line": {"5 nm": 84.3, "10 nm": 51.3, "20 nm": 34.4}}, "(100), with the current along [010]": {"film": {"5 nm": 44.4, "10 nm": 31.7, "20 nm": 24.5}, "line": {"5 nm": 70.4, "10 nm": 44.1, "20 nm": 30.4}}, "(100), with the current at right angles to [010]": {"film": {"5 nm": 45.0, "10 nm": 32.6, "20 nm": 25.6}, "line": {"5 nm": 79.0, "10 nm": 48.8, "20 nm": 33.2}}, "(010), with the current along [001]": {"film": {"5 nm": 48.0, "10 nm": 33.9, "20 nm": 26.1}, "line": {"5 nm": 78.9, "10 nm": 48.8, "20 nm": 33.3}}, "(010), with the current at right angles to [001]": {"film": {"5 nm": 52.0, "10 nm": 36.2, "20 nm": 27.3}, "line": {"5 nm": 84.3, "10 nm": 51.3, "20 nm": 34.4}}, "(110), with the current along [001]": {"film": {"5 nm": 47.0, "10 nm": 33.4, "20 nm": 25.9}, "line": {"5 nm": 79.0, "10 nm": 48.9, "20 nm": 33.3}}, "(110), with the current at right angles to [001]": {"film": {"5 nm": 45.9, "10 nm": 32.7, "20 nm": 25.3}, "line": {"5 nm": 75.1, "10 nm": 46.7, "20 nm": 32.1}}, "(101), with the current along [010]": {"film": {"5 nm": 42.5, "10 nm": 30.5, "20 nm": 23.8}, "line": {"5 nm": 71.0, "10 nm": 44.5, "20 nm": 30.6}}, "(101), with the current at right angles to [010]": {"film": {"5 nm": 48.6, "10 nm": 34.5, "20 nm": 26.6}, "line": {"5 nm": 85.7, "10 nm": 52.2, "20 nm": 34.9}}, "(011), with the current along [01-1]": {"film": {"5 nm": 49.2, "10 nm": 34.4, "20 nm": 26.1}, "line": {"5 nm": 82.3, "10 nm": 50.0, "20 nm": 33.5}}, "(011), with the current at right angles to [01-1]": {"film": {"5 nm": 50.5, "10 nm": 35.3, "20 nm": 26.8}, "line": {"5 nm": 84.5, "10 nm": 51.5, "20 nm": 34.5}}, "(111), with the current along [01-1]": {"film": {"5 nm": 48.3, "10 nm": 34.0, "20 nm": 25.9}, "line": {"5 nm": 82.3, "10 nm": 50.0, "20 nm": 33.5}}, "(111), with the current at right angles to [01-1]": {"film": {"5 nm": 46.9, "10 nm": 33.3, "20 nm": 25.8}, "line": {"5 nm": 81.6, "10 nm": 49.8, "20 nm": 33.6}}}, "mean_resistivity_of_a_10_nm_line": {"range_across_methods_as_percent_of_their_mean": 33.0, "over_copper's_in_the_same_functional": {"r²SCAN": 5.98, "PBEsol": 5.87, "RPBE": 5.92, "r²SCAN with spin–orbit coupling": 7.96}}, "mean_resistivity_of_a_5_nm_line": {"range_across_methods_as_percent_of_their_mean": 33.0, "over_copper's_in_the_same_functional": {"r²SCAN": 5.46, "PBEsol": 5.34, "RPBE": 5.33, "r²SCAN with spin–orbit coupling": 7.2}}, "run_times": ["r²SCAN relaxation of the crystal, with a search for lower electronic states, in the DFT code (8 atoms): 134 s on 16 vCPUs (AMD EPYC).", "PBEsol relaxation of the crystal, with a search for lower electronic states, in the DFT code (8 atoms): 67 s on 32 vCPUs (AMD EPYC).", "RPBE relaxation of the crystal, with a search for lower electronic states, in the DFT code (8 atoms): 79 s on 32 vCPUs (AMD EPYC).", "r²SCAN phonons and phonon-limited resistivity, in the DFT code (8 atoms): 4,308 s on 32 vCPUs (AMD EPYC).", "PBEsol phonons and phonon-limited resistivity, in the DFT code (8 atoms): 2,694 s on 32 vCPUs (AMD EPYC).", "RPBE phonons and phonon-limited resistivity, in the DFT code (8 atoms): 3,531 s on 32 vCPUs (AMD EPYC).", "r²SCAN with spin–orbit coupling phonons and phonon-limited resistivity, in the DFT code, in which at least one calculation stopped for want of memory: 12,353 s on 32 vCPUs (AMD EPYC).", "r²SCAN with spin–orbit coupling phonons and phonon-limited resistivity, in the DFT code (8 atoms): 866 s on one H200."]}